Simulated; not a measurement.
{"formula": "Mg2MnI6", "space_group": "P-31m", "property": "relaxed structure and formation energy", "method": {"name": "r²SCAN+U+rVV10 (U = 1.7 eV on Mn)", "program": "our DFT code", "known_error": "On oxides and halides with a U in our tests, it missed measured formation enthalpies by 0.03 eV per atom and volumes by 2% on average. Its competing phases and elements may have used any of our builds. Put on one zero, their energies agreed within 0.13 meV per atom in nine of ten, but about one magnetic run in fifty ended in another state."}, "notes": ["A learned potential took the relaxation's first steps, and DFT finished it. No distortion of lower symmetry was looked for, except any that an order of spins or orbitals brings, so the crystal may be unstable against one.", "The values with spin–orbit coupling rest on a further run, with no atom moved and the spins started along c. All the others leave it out. In our tests on six compounds, our DFT code and VASP differed by 0.01 eV per atom on average in the coupling's effect on the formation energy.", "The hull is built from a list of measured and predicted phases of these elements, in the same method. Most of those were relaxed by a learned potential and then loosely by DFT, which in a few left the potential's cell as it was.", "The energies of the metals with a U, and of O₂, F₂ and Cl₂, each have a shift that is fitted to measured formation enthalpies.", "The formation energy is relative to hcp Mg, Mn's fitted energy and solid I₂.", "Our list of phases has no other structure of this formula, so none was compared.", "Its gap is called direct or indirect in the zone of the magnetic cell, which is twice as large as the crystal's primitive cell and folds its bands.", "In our tests on five chlorides and bromides, the gap in r²SCAN with a U was up to 1.5 eV too narrow.", "With spin–orbit coupling a gap in r²SCAN+U+rVV10 is usually too narrow, so it needn't be nearer the real one than the gap without.", "r²SCAN+U+rVV10 can choose the wrong magnetic order, or give one to a crystal that really has none."], "caution": "Some of these results are doubtful; see the notes after them.", "values": {"formation_energy_eV_per_atom": -1.098, "energy_above_hull_meV_per_atom": 0, "band_gap_eV": 3.43, "gap_is_direct": true, "least_direct_gap_eV": 3.43, "density_g_per_cm3": 4.67, "volume_Å3_per_atom": 34.17, "magnetic_order": "antiferromagnetic", "kind_of_order_is_decided_in_this_method": true, "net_moment_μB_per_formula_unit": 0.0, "formation_energy_with_spin_orbit_eV_per_atom": -1.079, "band_gap_with_spin_orbit_eV": 3.26, "dimensions_of_bonding": 2, "is_polar": false, "nearest_neighbours_Å": {"Mg–I": 2.92, "Mn–I": 2.92}, "neighbours": {"Mg": "6 I at 2.92 Å [MgI₆ octahedron]", "Mn": "6 I at 2.92 Å [MnI₆ octahedron]", "I": "1 Mn at 2.92 Å and 2 Mg at 2.92 Å"}, "lowest_mixture_of_other_formulas": [{"formula": "MgI2", "space_group": "P-3m1", "share_of_atoms": 0.667, "formation_energy_eV_per_atom": -1.223, "structure_is_from": "the Materials Project"}, {"formula": "MnI2", "space_group": "P-3m1", "share_of_atoms": 0.333, "formation_energy_eV_per_atom": -0.848, "structure_is_from": "the Materials Project"}], "energy_above_that_mixture_meV_per_atom": 0}, "structure": {"cell": {"a": 7.189, "c": 6.872}, "sites": [["Mg", "2c", "1/3", "2/3", 0], ["Mn", "1a", 0, 0, 0], ["I", "6k", 0.3332, 0, 0.2428]], "relaxed_in": "r²SCAN+U+rVV10 (U = 1.7 eV on Mn)", "before_relaxation": {"source": "a calculated one from the Alexandria database", "space_group": "P-31m", "cell": {"a": 7.254, "c": 7.693}, "sites": [["Mg", "2c", "1/3", "2/3", 0], ["Mn", "1a", 0, 0, 0], ["I", "6k", 0.3307, 0, 0.2166]]}}, "notes_on_the_results": {"notes": ["The lowest orders that were compared lie within 1 meV per magnetic atom of each other, so in this method the crystal would order only below about 10 K, if at all, unless other pairs of spins couple more strongly.", "Through its 6 I, Mg shares edges with 3 Mg and 3 Mn. Through its 6 I, Mn shares edges with 6 Mg.", "The strongest bonds, judged by their lengths, form layers, and the shortest contact between those is I–I at 4.27 Å.", "Occupations of the d shells' natural orbitals, out of 1 for each spin, with U = 1.7 eV on Mn: Mn, majority 1.00 × 5 and minority 0.11 × 2, 0.02 × 3.", "Its band edges weren't searched for again with spin–orbit coupling, so its gap with that may be too wide."]}, "run_times": {"relaxation_and_ground_state": ["The learned potential PET-OMat, first guess at the structure, which DFT may not use (9 atoms): 9 s on 4 vCPUs (AMD EPYC).", "Our DFT code, r²SCAN+U+rVV10 single point, 7 runs (spin-polarised): from 10 s (9 atoms, 3×3×3 k-mesh, light settings) to 30 s (18 atoms, 12 k-points, light settings) on 4 vCPUs (Intel Xeon), summing to 2.2 min.", "Our DFT code, r²SCAN+U+rVV10 single point, 3 runs (18 atoms, 32 k-points, spin-polarised, light settings): 6 to 18 s each on 16 vCPUs, summing to 34 s.", "Our DFT code, r²SCAN+U+rVV10 relaxation, 5 runs (spin-polarised): from 6 s (9 atoms, 150 k-points, 2 steps) to 18 s (18 atoms, 96 k-points, 2 steps) on 16 vCPUs, summing to 59 s.", "Our DFT code, r²SCAN+U+rVV10 single point with band energies, 5 runs (18 atoms, spin-polarised): from 8 s (12 k-points, bands at 11 k-points) to 46 s (96 k-points, bands at 30 k-points) on 16 vCPUs, summing to 2.1 min.", "Our DFT code, r²SCAN+U+rVV10+SOC single point with band energies (18 atoms, 12 k-points, bands at 11 k-points): 27 s on 16 vCPUs (AMD EPYC).", "Together these used 76 vCPU-minutes."]}}